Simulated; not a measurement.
{"series": "Knocking O, kicked with any ligands of its own, off α-cristobalite SiO₂(101) with 4.9 F per nm², along the normal, after a modification (O replaced by 2 F)", "what_changes": "the coverage, and with it the site", "about": "These values are gathered from the members' own records, and the series may have further members that aren't given here. A pair of members is compared in the methods that have both. The methods disagree on it if two put it in opposite orders, each by more than any stated margin, and it's otherwise too close to tell if one is within that margin. Signs are counted likewise. A percentage is null where the mean size is within the margin. Agreement between methods doesn't show that they're right.", "quantities": [{"quantity": "the least kick that takes it off, in eV", "methods_and_checks": ["Molecular dynamics in r²SCAN in VASP, on few k-points, with each threshold found to within 3%. Where surfaces are compared, each has one site, chosen for its few bonds to the host, and beside a foreign atom if any is. It needn't be the easiest site. A group's atoms all get the same velocity, and the threshold for a recoil of just one of them could be quite different. A sample was searched again in other functionals. Three thresholds in r²SCAN were checked against electron-beam damage. A threshold's largest part is the energy to free an atom, which was checked by 24 elements' cohesive energies, without zero-point or spin–orbit terms. In r²SCAN those are a mean of 0.36 eV (6%) off, and the differences between elements 0.51 eV (25%), of which 94% have the right sign. The three thresholds meet the marks that were set beforehand, and those differences miss theirs, of 20%. Neither check has a surface of this sort, so it's unchecked."], "members": [{"member": "none: O from atom 84, with 2 bonds to Si", "r²SCAN": 11.6}, {"member": "6 in the cell, or 3.7 per nm²: OSiF₃ from atom 97, with 1 bond to Si", "r²SCAN": 12.9, "PBEsol": 12.4, "RPBE": 10.6}]}, {"quantity": "the frozen removal energy, in eV", "methods_and_checks": ["In VASP, on few k-points. The energy to take the kicked atoms far away with every atom frozen, theirs and the slab's, as single points on the r²SCAN structure. The slab and the free atoms are each neutral, and each the lowest that a few starting spins led to. The other methods start from r²SCAN's electronic states, and only rVV10 has long-range dispersion. Nothing relaxes, so it's more than a desorption energy. It can't be measured."], "members": [{"member": "none: O from atom 84, with 2 bonds to Si", "r²SCAN": 9.5, "r²SCAN+rVV10": 9.56, "PBEsol": 9.66, "RPBE": 8.74, "HSE06": 9.27}, {"member": "6 in the cell, or 3.7 per nm²: OSiF₃ from atom 97, with 1 bond to Si", "r²SCAN": 6.45, "r²SCAN+rVV10": 6.71, "PBEsol": 6.48, "RPBE": 5.62, "HSE06": 6.23}], "agreement": {"margin": 0.1, "all methods": {"on_each_member's_sign": {"agree": 2, "disagree": 0}, "on_each_pair's_order": {"agree": 1, "disagree": 0}}, "r²SCAN+rVV10 against r²SCAN": {"on_each_member's_sign": {"agree": 2, "disagree": 0}, "on_each_pair's_order": {"agree": 1, "disagree": 0}, "mean_difference": 0.16, "mean_absolute_difference_as_percent_of_the_mean_size": 2.0, "mean_absolute_difference_in_changes_between_members_as_percent_of_their_mean_size": 6.6}, "PBEsol against r²SCAN": {"on_each_member's_sign": {"agree": 2, "disagree": 0}, "on_each_pair's_order": {"agree": 1, "disagree": 0}, "mean_difference": 0.095, "mean_absolute_difference_as_percent_of_the_mean_size": 1.2, "mean_absolute_difference_in_changes_between_members_as_percent_of_their_mean_size": 4.3}, "RPBE against r²SCAN": {"on_each_member's_sign": {"agree": 2, "disagree": 0}, "on_each_pair's_order": {"agree": 1, "disagree": 0}, "mean_difference": -0.795, "mean_absolute_difference_as_percent_of_the_mean_size": 10.0, "mean_absolute_difference_in_changes_between_members_as_percent_of_their_mean_size": 2.3}, "HSE06 against r²SCAN": {"on_each_member's_sign": {"agree": 2, "disagree": 0}, "on_each_pair's_order": {"agree": 1, "disagree": 0}, "mean_difference": -0.225, "mean_absolute_difference_as_percent_of_the_mean_size": 2.8, "mean_absolute_difference_in_changes_between_members_as_percent_of_their_mean_size": 0.3}}}]}